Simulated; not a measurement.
{"formula": "IrO3", "space_group": "R-3c", "property": "surface energy and work function", "of": {"face": "(1 1 -2 0)", "termination": "3 O, with 2 Ir at 0.80 Å beneath it as cut"}, "method": {"name": "r²SCAN on a slab", "program": "dft", "known_error": "In our r²SCAN tests, work functions were 0.2 eV too low on average and up to 0.7 (37 faces of 16 crystals), and five elements' mean surface energies within 21% of measurement; compounds' are untested."}, "notes": ["The surface stress is rough: in our test on one face of a metal, it went from 0.8 to 1.9 N/m with the mesh and the thickness.", "The cut breaks 11.3 Ir–O (1.90 Å) bonds per nm², for the two new faces together.", "The slab is bare and stoichiometric. A learned potential (PET-OMat) chose its cut and starting positions, from which r²SCAN relaxed it. A reconstruction may have been missed, and no other thickness was tried.", "The values leave out spin–orbit coupling."], "caution": "Some of these results are doubtful; see the notes after them.", "values": {"surface_energy_J_per_m2": 0.95, "work_function_eV": 6.79, "tensile_surface_stress_averaged_over_directions_N_per_m": -1.7, "outer_atoms_move_out_from_slab_middle_A": {"O": {"least": -0.04, "greatest": 0.67}}}, "structure": {"cell": {"a": 4.809, "c": 12.752}, "sites": [["Ir", "6b", 0, 0, 0], ["O", "18e", 0.3435, 0, 0.25]], "relaxed_in": "r²SCAN", "starting_structure": "a calculated one from the Open Quantum Materials Database", "slab": {"atoms": 40, "thickness_A": 12.0, "surface_cell": {"a": 5.08, "b": 6.99, "gamma": 85.7}}}, "ground_state": {"method": "r²SCAN", "program": "dft", "energy_above_hull_meV_per_atom": 110, "magnetic_order": "none"}, "notes_on_the_results": {"notes": ["Relaxing moves O atoms by up to 1.7 Å, so the values are of a face that has rearranged, and may no longer end as it was cut."]}, "run_times": {"this_property": ["The learned potential PET-OMat, first guess at the structure, which DFT may not use (8 atoms): 13 s on 4 vCPUs (Intel Xeon).", "The learned potential PET-OMat, screening and relaxations of candidate slabs, 3 runs (at most 112 atoms): from 90 s (1 face) to 13 min (13 faces) on 16 vCPUs (AMD EPYC), summing to 16 min.", "r²SCAN relaxation in a fixed cell, 2 runs (cell with vacuum): 4 s (40 atoms, 48 k-points, 6 steps) and 6 s (48 atoms, 40 k-points, 8 steps) on one H100 GPU.", "r²SCAN single point, 2 runs: 81 s (16 atoms, 1,428 k-points) and 2.7 min (40 atoms, 88 k-points, cell with vacuum) on 4 vCPUs.", "r²SCAN single point (8 atoms, 2,376 k-points): 4 s on one H100 GPU.", "r²SCAN single point (48 atoms, 84 k-points, cell with vacuum): 1.8 min on 16 vCPUs (Intel Xeon).", "r²SCAN relaxation in a fixed cell, 2 runs (cell with vacuum): 32 s (24 atoms, 64 k-points, 7 steps) and 2.4 min (64 atoms, 24 k-points, 10 steps) on 16 vCPUs (AMD EPYC).", "r²SCAN single point, 3 runs: from 38 s (24 atoms, 132 k-points, cell with vacuum) to 2.0 min (64 atoms, 60 k-points, cell with vacuum) on 16 vCPUs (AMD EPYC), summing to 3.2 min.", "r²SCAN single point (8 atoms, 2,244 k-points): 70 s on 4 vCPUs (AMD EPYC).", "Together these used 6.7 vCPU-hours and 14 s of an H100.", "These runs were for 4 cuts of its faces together."]}}